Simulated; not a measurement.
{"formula": "Ba4SeS3", "space_group": "Cmmm", "property": "dielectric response", "method": {"name": "r²SCAN perturbation theory for the field, and r²SCAN+rVV10 finite displacements for the vibrations, at 0 K", "program": "dft", "known_error": "In our tests against measurements, in r²SCAN, electronic permittivities of main-group and closed-shell compounds were typically 4% too high (65 crystals), and static ones under 20 were 4% off (85, mostly measured at room temperature)."}, "notes": ["The indices and the reflectance, at normal incidence, hold well below the gap and above the vibrations, and the polarisability is by Clausius and Mossotti's relation. A single permittivity is a mean over directions, and the single index and the reflectance follow from the mean electronic permittivity. The principal indices are listed lowest first, and the birefringence is their spread.", "Tensors have x along a and y in the plane of a and b, and a Born tensor is that of the atom at its site's listed position, with a row for each direction of the field. An element's sites are numbered in the structure's order.", "The listed frequencies are harmonic, at Γ and transverse, with each degenerate set given once. Stability away from Γ wasn't calculated.", "The remaining notes are on the crystal's structure and ground state.", "The gap in r²SCAN+rVV10 is typically 20 to 30% too narrow, by our tests."], "structure": {"cell": {"a": 9.118, "b": 12.894, "c": 4.558}, "sites": [["Ba", "4g", 0.2446, 0, 0], ["Ba", "4j", 0, 0.2473, 0.5], ["Se", "2c", 0.5, 0, 0.5], ["S", "2d", 0, 0, 0.5], ["S", "4e", 0.25, 0.25, 0]], "relaxed_in": "r²SCAN+rVV10", "starting_structure": "a calculated one from the Alexandria database"}, "values": {"static_permittivity": 12.6, "electronic_permittivity": 4.51, "ionic_permittivity": 8.08, "refractive_index": 2.12, "principal_refractive_indices": [2.123, 2.124, 2.124], "birefringence": 0.001, "reflectance_below_the_gap": 0.129, "electronic_polarisability_Å3_per_formula_unit": 34.5, "static_permittivity_tensor": [[12.6, 0, 0], [0, 12.6, 0], [0, 0, 12.6]], "electronic_permittivity_tensor": [[4.51, 0, 0], [0, 4.51, 0], [0, 0, 4.51]], "born_charges_e": [{"site": "Ba1", "mean": 2.55, "tensor": [[2.57, 0, 0], [0, 2.53, 0], [0, 0, 2.57]]}, {"site": "Ba2", "mean": 2.56, "tensor": [[2.55, 0, 0], [0, 2.58, 0], [0, 0, 2.55]]}, {"site": "Se", "mean": -2.46, "tensor": [[-2.47, 0, 0], [0, -2.44, 0], [0, 0, -2.48]]}, {"site": "S1", "mean": -2.61, "tensor": [[-2.63, 0, 0], [0, -2.59, 0], [0, 0, -2.61]]}, {"site": "S2", "mean": -2.58, "tensor": [[-2.57, 0.01, 0], [0.01, -2.6, 0], [0, 0, -2.57]]}], "infrared_active_frequencies_cm-1": [61, 61, 98, 119, 125, 126, 148, 148, 155, 165, 168, 175, 209, 218], "permittivity_that_each_adds": [0.04, 0.05, 0.28, 0.72, 0.8, 0.99, 1.57, 1.38, 1.59, 0.18, 0.35, 0.01, 0.09, 0.02], "other_optical_frequencies_cm-1": [69, 71, 81, 82, 130, 137, 163], "highest_polar_longitudinal_frequency_cm-1": 246}, "ground_state": {"method": "r²SCAN+rVV10", "program": "dft", "energy_above_hull_meV_per_atom": 5, "magnetic_order": "none"}, "notes_on_the_results": {"notes": ["Of the 8.08 that the ions add to the mean permittivity, 1.59 comes from the vibration at 155 cm⁻¹ (kinetic energy 87% S), 1.57 from that at 148 cm⁻¹ (84% S and 15% Ba) and 1.38 from that at 148 cm⁻¹ (84% S and 15% Ba). The lowest vibration that adds 0.1 or more is at 98 cm⁻¹ (81% Ba and 18% Se), and adds 0.28. The polar vibrations' mean frequency, weighted by what each adds and taken over inverse squares, is 138 cm⁻¹. That leaves out those under 98 cm⁻¹, which together add only 0.09.", "The lowest optical vibration's kinetic energy is 79% Ba and 12% Se, and the highest one's 97% S.", "The structure's symmetry forbids piezoelectricity."]}, "run_times": {"this_property": ["r²SCAN+rVV10 finite-difference Γ-point phonons with their ground state (8 atoms, 54 k-points): 26 s on 16 vCPUs (AMD EPYC).", "r²SCAN DFPT permittivity and Born charges with their ground state (8 atoms, 54 k-points, further k-points of its own for the field's response): 15 s on 16 vCPUs (AMD EPYC).", "Together these used 11 vCPU-minutes."]}}